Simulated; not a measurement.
{"formula": "CrRuRh2", "space_group": "Pmm2", "property": "altermagnetism and spin splitting", "method": {"name": "r²SCAN", "program": "dft", "known_error": "Its classing of a given order agreed with a second analysis for all 137 antiferromagnets in our tests, so it is as sure as the calculated order and structure."}, "notes": ["The remaining notes are on the crystal's structure and ground state.", "r²SCAN puts the magnetic metals Cr, Fe and Co too low in energy beside many of their compounds, so one that has been made can seem unstable, most of all where that element is among its competing phases.", "r²SCAN can give a metal moments that are too large, or that the real one lacks, and can choose the wrong order."], "structure": {"cell": {"a": 2.696, "b": 4.277, "c": 4.674}, "sites": [["Cr", "1a", 0, 0, 0], ["Ru", "1b", 0, 0.5, 0.3304], ["Rh", "1c", 0.5, 0, 0.4901], ["Rh", "1d", 0.5, 0.5, 0.837]], "relaxed_in": "r²SCAN", "starting_structure": "a calculated one from the Alexandria database"}, "values": {"is_altermagnet": false, "largest_spin_moment_within_a_sphere_μB": 2.62}, "ground_state": {"method": "r²SCAN", "program": "dft", "energy_above_hull_meV_per_atom": 27, "magnetic_order": "antiferromagnetic"}, "notes_on_the_results": {"notes": ["In the calculated order, spins are opposed in all of the Cr–Cr pairs at 2.70 Å. The real crystal's pattern can be another.", "It isn't an altermagnet, since a translation takes one spin's atoms to the other's, which makes the two spins' bands the same at every k-point. None of the orders that were searched is one."]}}